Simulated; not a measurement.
{"formula": "Nb2CrMn5B2", "space_group": "P4/mbm", "property": "relaxed structure and formation energy", "method": {"name": "r²SCAN", "program": "dft", "known_error": "On magnetic metals in our tests, it missed measured formation enthalpies by 0.08 eV per atom and volumes by 2% on average. Its competing phases and elements may have used any of our builds. Put on one zero, their energies agreed within 0.13 meV per atom in nine of ten, but about one magnetic run in fifty ended in another state."}, "notes": ["A learned potential took the relaxation's first steps, and DFT finished it. No distortion of lower symmetry was looked for, except any that an order of spins or orbitals brings, so the crystal may be unstable against one.", "The hull is built from a list of measured and predicted phases of these elements, in the same method. Most of those were relaxed by a learned potential and then loosely by DFT, which in a few left the potential's cell as it was.", "In our tests the cohesive energies of 22 transition metals missed by 0.4 eV per atom on average, and a compound carries its elements' errors in proportion.", "The states at the Fermi level are averaged over about 0.1 eV.", "A label such as Mn1 counts that element's sites, in the structure's order.", "Our list of phases has no other structure of this formula, so none was compared.", "r²SCAN puts the magnetic metals Cr, Fe and Co too low in energy beside many of their compounds, so one that has been made can seem unstable, most of all where that element is among its competing phases. In our tests, the formation energies of CoSb, Co₂P, Zr₂Co, HfCo₂, FeGe, FeSi and Cr₃Si lay about 0.1 to 0.2 eV per atom above measured ones, but those of Pt's alloys with Cr or Fe (CrPt₃, FePt, FePt₃ and Fe₃Pt) lay about as far below.", "r²SCAN can give a metal moments that are too large, or that the real one lacks, and can choose the wrong order."], "structure": {"cell": {"a": 8.622, "c": 3.169}, "sites": [["Nb", "4g", 0.1718, 0.6718, 0], ["Cr", "2a", 0, 0, 0], ["Mn", "2c", 0, 0.5, 0.5], ["Mn", "8j", 0.0672, 0.2155, 0.5], ["B", "4g", 0.3789, 0.8789, 0]], "relaxed_in": "r²SCAN", "before_relaxation": {"source": "a calculated one from the Alexandria database", "space_group": "P4/mbm", "cell": {"a": 8.704, "c": 2.96}, "sites": [["Nb", "4g", 0.1753, 0.6753, 0], ["Cr", "2a", 0, 0, 0], ["Mn", "2c", 0, 0.5, 0.5], ["Mn", "8j", 0.0671, 0.2124, 0.5], ["B", "4g", 0.3781, 0.8781, 0]]}}, "values": {"formation_energy_eV_per_atom": -0.213, "energy_above_hull_meV_per_atom": 127, "cohesive_energy_eV_per_atom": 4.7, "band_gap_eV": 0.0, "states_at_fermi_level_per_eV_per_atom": 0.57, "unenhanced_sommerfeld_coefficient_mJ_per_K2_per_mol_of_atoms": 1.34, "density_g_per_cm3": 7.53, "volume_Å3_per_atom": 11.78, "magnetic_order": "ferrimagnetic", "kind_of_order_is_decided_in_this_method": true, "net_moment_μB_per_formula_unit": 5.89, "dimensions_of_bonding": 3, "is_polar": false, "nearest_neighbours_Å": {"Mn–B": 2.17, "Cr–Mn": 2.51, "Nb–B": 2.52}, "neighbours": {"Nb": "3 B (1 at 2.52 and 2 at 2.56 Å), 10 Mn (2 at 2.63 and 8 at 2.78 Å), 2 Nb at 3.17 Å and 2 Cr at 3.19 Å", "Cr": "8 Mn at 2.51 Å, 2 Cr at 3.17 Å and 4 Nb at 3.19 Å", "Mn1": "4 B at 2.17 Å, 4 Mn at 2.52 Å and 4 Nb at 2.63 Å", "Mn2": "2 B at 2.17 Å (94° apart), 2 Cr at 2.51 Å, 4 Mn (1 at 2.52, 1 at 2.65 and 2 at 2.75 Å) and 4 Nb at 2.78 Å", "B": "6 Mn at 2.17 Å and 3 Nb (1 at 2.52 and 2 at 2.56 Å)"}, "lowest_mixture_of_other_formulas": [{"formula": "Mn", "share_of_atoms": 0.5}, {"formula": "NbB", "space_group": "Cmcm", "share_of_atoms": 0.4, "formation_energy_eV_per_atom": -0.851, "structure_is_from": "the Materials Project"}, {"formula": "Cr", "share_of_atoms": 0.1}], "energy_above_that_mixture_meV_per_atom": 127}, "notes_on_the_results": {"notes": ["The formation energy is relative to bcc Nb, antiferromagnetic bcc Cr, antiferromagnetic δ-Mn (lower in r²SCAN than its usual form) and α-rhombohedral B."]}, "run_times": {"relaxation_and_ground_state": ["The learned potential PET-OMat, first guess at the structure, which DFT may not use (20 atoms): 10 s on 4 vCPUs (AMD EPYC).", "r²SCAN single point (20 atoms, 40 k-points, spin-polarised): 1.8 min on 4 vCPUs (Intel Xeon).", "r²SCAN single point, 4 runs (20 atoms, 192 k-points, spin-polarised, light settings): 5.9 to 19 min each on 32 vCPUs, summing to 41 min.", "r²SCAN single point (20 atoms, 162 k-points, spin-polarised, light settings): 42 s on 16 vCPUs (Intel Xeon).", "r²SCAN relaxation, 7 runs: from 12 s (20 atoms, 162 k-points, 2 steps) to 1.7 min (20 atoms, 144 k-points, spin-polarised, 11 steps) on 16 vCPUs, summing to 6.4 min.", "r²SCAN single point (20 atoms, 192 k-points, light settings): 43 s on 4 vCPUs (Intel Xeon).", "r²SCAN single point, 57 runs (spin-polarised): from 13 s to 2.8 min (both of those: 20 atoms, 192 k-points, light settings) on 16 vCPUs, summing to 48 min.", "r²SCAN single point with band energies (20 atoms, 352 k-points, bands at 106 k-points, spin-polarised): 33 s on 16 vCPUs (AMD EPYC).", "Together these used 37 vCPU-hours."]}}